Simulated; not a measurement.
{"formula": "Rb2CeZn3F12", "space_group": "R-3m", "property": "refractive index and optical absorption", "method": {"name": "r²SCAN by independent particles, moved to HSE06's gap, without excitons, local fields, phonons or spin–orbit coupling", "program": "dft", "known_error": "In our tests on 54 crystals with direct gaps over 1.2 eV, it missed the refractive index measured below the gap by 3% on average, while Abbe numbers were about a quarter too high, and absorption near the edge was often only half the measured."}, "notes": ["The onsets share the error of HSE06's gap. In our three tests on gaps that end in an empty f level, HSE06 without spin–orbit coupling lay 0 to 1.1 eV above the measured optical gap."], "caution": "Some of these results are doubtful; see the notes after them.", "values": {"refractive_index_at_long_wavelengths": 1.53, "electronic_permittivity": 2.36, "refractive_index_at_589_nm": 1.56, "refractive_index_at_589_nm_by_polarisation": {"across c": 1.57, "along c": 1.54}, "birefringence_at_long_wavelengths": 0.031, "birefringence_at_589_nm": 0.028, "abbe_number": null, "onset_of_direct_absorption_at_1_per_μm_eV": 3.39, "onset_above_band_gap_eV": 0.96, "onset_of_direct_absorption_at_10_per_μm_eV": 3.55, "direct_absorption_at_589_nm_per_μm": 0, "efficiency_of_an_ideal_solar_cell_0.5_μm_thick_by_direct_absorption_percent": 3.2}, "structure": {"cell": {"a": 7.465, "c": 17.111}, "sites": [["Rb", "6c", 0, 0, 0.3942], ["Ce", "3a", 0, 0, 0], ["Zn", "9d", 0.5, 0, 0.5], ["F", "18h", 0.127, 0.873, 0.1499], ["F", "18h", 0.1632, 0.8368, 0.9551]], "relaxed_in": "r²SCAN", "starting_structure": "a calculated one from the Alexandria database"}, "ground_state": {"method": "r²SCAN", "program": "dft", "energy_above_hull_meV_per_atom": 69, "magnetic_order": "none"}, "notes_on_the_results": {"notes": ["Every transition is moved up by 1.91 eV, which makes the least direct gap 2.44 eV, as in HSE06. That is also its band gap.", "The transition across r²SCAN's least direct gap, at Γ, is forbidden or nearly so: its Kane energy 2|p|²/m is under 0.01 eV. No transition at that point up to 3.0 eV higher has a mean Kane energy of 1 eV.", "Direct absorption that is under 1 per μm, but can still matter in a thick piece, begins at the least direct gap of 2.44 eV.", "Some polarisation reaches 1 per μm at 3.09 eV, but from 3.16 to 3.39 eV none does, and only at 3.45 eV do they all. By axis, it is first reached at 3.39 eV across c and 3.09 eV along c. In between, the strongest absorption falls back to 0.40 per μm, at 3.24 eV.", "Up to 9 eV, the mean ε₂, smoothed by 0.1 eV, has 5 peaks, of which the lowest in energy and the most prominent are 0.47 at 3.6 eV, 0.68 at 4.1 eV, 0.73 at 4.9 eV and 0.79 at 5.8 eV.", "The mean index rises by 0.0289 from 656 to 486 nm, for an Abbe number of 19.5, which doesn't count, since the crystal absorbs at or near those wavelengths.", "Sunlight (AM1.5G) offers 7.0 mA/cm² above the band gap of 2.44 eV, of which a film 500 nm thick on a mirror, with no reflection at its front, absorbs 1.6. With only the radiative loss of a perfect absorber with that gap, a film's efficiency would be 3.2%. That is as uncertain as the absorption near the edge.", "The shift exceeds the gap that it corrects, so the strength of the absorption near the edge is uncertain. r²SCAN misplaces the f levels of Ce, so the transitions from or to them are unreliable.", "Spin–orbit coupling, which is left out, narrows the least direct gap by 0.13 eV, and may move the onsets by as much.", "A weaker band lies below the main absorption, and the onset at 1 per μm may be either's.", "The remaining notes are on the crystal's structure and ground state.", "At its size, the gap in r²SCAN is typically 20 to 40% too narrow, by our tests, and can be under half the real one."]}, "run_times": {"this_property": ["HSE06 single point (18 atoms, 4×4×4 k-mesh): 65 s on 16 vCPUs (Intel Xeon).", "r²SCAN single point with independent-particle optics (18 atoms, 5×5×5 k-mesh, 145 bands, k·p interpolation between the k-points): 84 s on 4 vCPUs (Intel Xeon).", "r²SCAN single point with independent-particle optics (18 atoms, 5×5×5 k-mesh, 1 k-point for the optics, 36 empty bands): 41 s on 4 vCPUs (Intel Xeon).", "Together these used 26 vCPU-minutes."]}}